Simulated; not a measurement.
{"formula": "C12H18Mn3N4O18", "space_group": "P-1", "property": "relaxed structure and formation energy", "method": {"name": "r²SCAN+U+rVV10 (U = 1.7 eV on Mn)", "program": "dft", "known_error": "On molecular and organic crystals with hydrogen in our tests, none with a Hubbard U, it put 14 formation energies 0.1 eV per atom below their measured enthalpies, and made volumes 5% too small, on average. Its competing phases and elements may have used any of our builds. Put on one zero, their energies agreed within 0.13 meV per atom in nine of ten, but about one magnetic run in fifty ended in another state."}, "notes": ["The hull is built from a list of measured and predicted phases of these elements, in the same method. Most of those were relaxed by a learned potential and then loosely by DFT, which in a few left the potential's cell as it was.", "The energies of the metals with a U, and of O₂, F₂ and Cl₂, each have a shift that is fitted to measured formation enthalpies.", "The formation energy leaves out zero-point energy, which matters with so much hydrogen.", "An organic compound can lie far above the hull and still keep, since its bonds change only over high barriers.", "The groups are judged by their atoms' distances, and leave out bonds to metals.", "A label such as N1 counts that element's sites, in the structure's order.", "The formation energy is relative to N₂ molecules, H₂ molecules, Mn's fitted energy, graphite and O₂'s fitted energy.", "Our list of phases has no other structure of this formula, so none was compared.", "In our tests on oxides of divalent Mn or Ni, the gap in r²SCAN with a U was mostly too narrow, by up to 1.8 eV.", "r²SCAN+U+rVV10 can choose the wrong magnetic order, or give one to a crystal that really has none."], "caution": "Some of these results are doubtful; see the notes after them.", "values": {"formation_energy_eV_per_atom": -0.953, "energy_above_hull_meV_per_atom": 115, "band_gap_eV": 1.43, "gap_is_direct": false, "least_direct_gap_eV": 1.55, "density_g_per_cm3": 2.22, "volume_Å3_per_atom": 9.15, "magnetic_order": "ferrimagnetic", "kind_of_order_is_decided_in_this_method": false, "net_moment_μB_per_formula_unit": 5.0, "covalent_groups_of_non_metals_per_formula_unit": {"C6HN2O5": 2, "H2O": 8}, "dimensions_of_bonding": 1, "is_polar": false, "nearest_neighbours_Å": {"H–O": 0.97, "H–C": 1.08, "C–O": 1.24, "N–C": 1.33, "Mn–O": 2.12}, "neighbours": {"N1 and N2": "2 C at 1.33 to 1.36 Å (118 to 119° apart) and 1 Mn at 2.21 to 2.30 Å", "H1 and H2": "1 O at 0.99 to 1.00 Å, facing 1 O at 1.63 to 1.69 Å (O–H···O 172 to 176°)", "H3, H5, H6, H7, H8 and H9": "1 O at 0.97 to 0.98 Å, facing 1 O at 1.76 to 1.92 Å (O–H···O 153 to 172°)", "H4": "1 C at 1.08 Å", "Mn1": "4 O (2 at 2.13 and 2 at 2.27 Å) and 2 N at 2.21 Å [MnO₄N₂ octahedron, angles 72 to 108°]", "Mn2": "5 O at 2.12 to 2.21 Å and 1 N at 2.30 Å [MnO₅N octahedron, angles 74 to 102°]", "C1": "1 O at 1.26 Å and 2 N at 1.36 Å", "C2 and C3": "1 N at 1.33 Å and 2 C at 1.39 to 1.52 Å", "C4 and C6": "2 O at 1.24 to 1.27 Å (126° apart) and 1 C at 1.52 Å", "C5": "1 H at 1.08 Å and 2 C at 1.39 Å (C–C–C 116°)", "O1 and O3": "1 C at 1.26 Å and 1 Mn at 2.12 to 2.14 Å (C–O–Mn 118 to 150°)", "O2": "1 C at 1.27 Å and 2 Mn at 2.19 and 2.27 Å", "O4, O5 and O9": "2 H at 0.97 to 1.00 Å (106 to 108° apart) and 1 Mn at 2.13 to 2.21 Å", "O6 and O7": "1 C at 1.24 to 1.25 Å", "O8": "2 H at 0.98 Å (106° apart)"}, "shortest_distances_of_other_pairs_Å": {"Mn–Mn": 3.77}, "lowest_mixture_of_other_formulas": [{"formula": "(NH4)4(CO3)(HCO3)2·H2O", "space_group": "Fmm2", "share_of_atoms": 0.336, "formation_energy_eV_per_atom": -0.93, "structure_is_from": "the Materials Project"}, {"formula": "MnCO3", "space_group": "R-3c", "share_of_atoms": 0.273, "formation_energy_eV_per_atom": -1.842, "structure_is_from": "the Materials Project"}, {"formula": "NH4HCO3", "space_group": "Pccn", "share_of_atoms": 0.182, "formation_energy_eV_per_atom": -0.981, "structure_is_from": "the Materials Project"}, {"formula": "C", "share_of_atoms": 0.109}, {"formula": "NH4CH2O2N", "space_group": "Ibam", "share_of_atoms": 0.1, "formation_energy_eV_per_atom": -0.74, "structure_is_from": "the Materials Project"}], "energy_above_that_mixture_meV_per_atom": 115}, "structure": {"cell": {"a": 7.04, "b": 9.218, "c": 9.324, "alpha": 111.84, "beta": 109.05, "gamma": 99.14}, "sites": [["N", "2i", 0.1083, 0.187, 0.267], ["N", "2i", 0.1066, 0.2727, 0.54], ["H", "2i", 0.2812, 0.6894, 0.276], ["H", "2i", 0.3191, 0.8472, 0.4427], ["H", "2i", 0.3182, 0.876, 0.9518], ["H", "2i", 0.3159, 0.5999, 0.4971], ["H", "2i", 0.3078, 0.9902, 0.6675], ["H", "2i", 0.4208, 0.0232, 0.1388], ["H", "2i", 0.4929, 0.2714, 0.9786], ["H", "2i", 0.5326, 1.057, 0.6779], ["H", "2i", 0.4614, 0.6267, 0.1141], ["Mn", "1a", 0, 0, 0], ["Mn", "2i", 0.0927, 0.2495, 0.7736], ["C", "2i", 0.0556, 0.1522, 0.3814], ["C", "2i", 0.1956, 0.3436, 0.306], ["C", "2i", 0.1972, 0.4283, 0.5776], ["C", "2i", 0.2214, 0.3727, 0.1629], ["C", "2i", 0.2462, 0.4723, 0.4637], ["C", "2i", 0.2362, 0.5567, 0.7526], ["O", "2i", 0.0505, 0.9937, 0.6638], ["O", "2i", 0.1228, 0.2509, 0.0153], ["O", "2i", 0.163, 0.5062, 0.8384], ["O", "2i", 0.2526, 0.7952, 0.3156], ["O", "2i", 0.3052, 0.979, 0.0257], ["O", "2i", 0.3385, 0.7027, 0.8001], ["O", "2i", 0.3328, 0.5107, 0.1978], ["O", "2i", 0.4264, 0.9559, 0.6493], ["O", "2i", 0.4339, 0.2807, 0.8734]], "relaxed_in": "r²SCAN+U+rVV10 (U = 1.7 eV on Mn)", "before_relaxation": {"source": "a measured one from the Crystallography Open Database", "space_group": "P-1", "cell": {"a": 7.499, "b": 9.246, "c": 9.374, "alpha": 112.16, "beta": 107.43, "gamma": 100.62}, "sites": [["N", "2i", 0.1016, 0.186, 0.2639], ["N", "2i", 0.1121, 0.276, 0.5414], ["H", "2i", 0.2264, 0.6948, 0.2369], ["H", "2i", 0.2421, 0.8157, 0.3903], ["H", "2i", 0.2861, 0.8783, 0.964], ["H", "2i", 0.3093, 0.5847, 0.4879], ["H", "2i", 0.3286, 0.9548, 0.6739], ["H", "2i", 0.3879, 0.0004, 0.1338], ["H", "2i", 0.4756, 0.274, 0.9522], ["H", "2i", 0.4895, 0.9913, 0.6236], ["H", "2i", 0.4961, 0.6537, 0.1484], ["Mn", "1a", 0, 0, 0], ["Mn", "2i", 0.1096, 0.2492, 0.7744], ["C", "2i", 0.0556, 0.1531, 0.381], ["C", "2i", 0.1929, 0.3431, 0.3037], ["C", "2i", 0.2011, 0.4319, 0.5759], ["C", "2i", 0.2266, 0.3706, 0.1627], ["C", "2i", 0.2458, 0.4732, 0.4608], ["C", "2i", 0.2455, 0.5623, 0.7531], ["O", "2i", 0.0471, 0.9913, 0.6605], ["O", "2i", 0.1409, 0.2463, 0.0164], ["O", "2i", 0.1945, 0.5119, 0.8462], ["O", "2i", 0.2041, 0.7837, 0.285], ["O", "2i", 0.2836, 0.9605, 0.0438], ["O", "2i", 0.3279, 0.7099, 0.7928], ["O", "2i", 0.3315, 0.5092, 0.1982], ["O", "2i", 0.4072, 0.9207, 0.6311], ["O", "2i", 0.4266, 0.2697, 0.8558]]}}, "measured": ["Measured at 294 K: a = 7.499 Å, b = 9.246 Å, c = 9.374 Å, α = 112.16°, β = 107.43° and γ = 100.62° (Jia et al., Chemical Communications (Cambridge, United Kingdom), 2008; COD 7102827). The relaxed volume is 7.0% smaller. In the measured cell, the relaxed fractional coordinates put the farthest atom 0.57 Å from its measured place."], "notes_on_the_results": {"notes": ["DFT reaches this structure both by itself and after a learned potential has taken the relaxation's first steps. No distortion of lower symmetry was looked for, except any that an order of spins or orbitals brings, so the crystal may be unstable against one.", "Its volume ends 7% smaller and its cell's a ends 6% shorter than in the measured structure from which it began. The calculation leaves out thermal and zero-point expansion.", "Through its 2 N and 4 O, Mn1 shares corners with 2 Mn (Mn–O–Mn 115°). Through its 1 N and 5 O, Mn2 shares a corner with 1 Mn (Mn–O–Mn 115°). That count leaves out C.", "The strongest bonds, judged by their lengths, form chains and separate H₂O groups, and the shortest contact between those is H–O at 1.63 Å. Between atoms other than H it is O–O at 2.62 Å.", "The magnetic order is undecided, since the lowest states are too close to rank with confidence.", "The gap depends on the order: in r²SCAN+U+rVV10 and on the same k-points, another state, with opposed spins and no net moment, has a gap that is 0.09 eV wider.", "Occupations of the d shells' natural orbitals, out of 1 for each spin, with U = 1.7 eV on Mn: Mn1, majority 1.00 × 2, 0.99 × 2, 0.98 and minority 0.10, 0.08, 0.02, 0.01 × 2; Mn2, majority 1.00 × 2, 0.99 × 3 and minority 0.09, 0.08, 0.02 × 2, 0.01.", "The band gap is indirect, from the zone-boundary point k = (0.5, 0, −0.5) to the zone-boundary point k = (0, 0.5, 0). Both edges of the gap belong to the minority spin. The least direct gap within one spin lies at a point near k = (−0.31, 0.48, 0.1). Here k is in the reciprocal axes of the conventional cell."]}, "run_times": {"relaxation_and_ground_state": ["The learned potential PET-OMat, first guess at the structure, which DFT may not use (55 atoms): 30 s on 4 vCPUs (AMD EPYC).", "r²SCAN+U+rVV10 single point, 32 runs (spin-polarised): from 17 s (55 atoms, 36 k-points, light settings) to 50 s (110 atoms, 32 k-points, light settings) on 16 vCPUs (AMD EPYC), summing to 15 min.", "r²SCAN+U+rVV10 relaxation, 10 runs (spin-polarised): from 20 s (55 atoms, 18 k-points, 2 steps) to 2.2 min (110 atoms, 48 k-points, 3 steps) on 16 vCPUs (AMD EPYC), summing to 10 min.", "r²SCAN+U+rVV10 single point with band energies, 3 runs (55 atoms, 96 k-points, spin-polarised): from 77 s (bands at 81 k-points) to 96 s (bands at 95 k-points) on 16 vCPUs (AMD EPYC), summing to 4.2 min.", "Together these used 8.0 vCPU-hours."]}}